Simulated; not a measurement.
{"formula": "Zr3Ni2AuAl3", "space_group": "P-62m", "property": "orbital make-up of the electronic states", "method": {"name": "r²SCAN, with Löwdin's projections of the states", "program": "our DFT code", "known_error": "In our tests on 61 crystals, our DFT code and VASP agreed within 0.05 eV on a centre and 1 point on a share nine times in ten, but another choice of orbitals often changes a share by 10 to 60% of itself, and typically moves a centre by 0.1 eV, or by 0.3 for an early metal's d and 0.7 for a metal's p."}, "notes": ["Our DFT code projects the states on free atoms' orbitals, made orthogonal by Löwdin's method, and our own script averages over energy, so counts and shares are approximate.", "A shell's centre is the mean energy of the middle 80% of its filled states, over all its element's atoms, and its marks are the means around their 10% and 90% points. Its count includes its share of the bonds, so a formally empty shell has one too.", "Energies are from the Fermi level, and states are counted down to −12 eV, or −17 for Zr 4d and Al 3p. A shell may have gaps between its marks, so its centre is a mean and needn't be a level. Weight in a distant band can pull a mark far out, and the centre too.", "Densities of states are of both spins, and are converged to about 5%, except beside narrow peaks and in dips. Those at the Fermi level are averaged over about 0.1 eV, so beside a steep edge they take in its tail.", "The rest of the states lies in shells that aren't named, such as most elements' outer s, or in no orbital, as between the atoms. Most metals' empty p shells aren't projected on, so their neighbours' counts and shares take in part of that weight.", "These states are calculated without spin–orbit coupling, which would split Au 5d."], "values": {"filled_shells": {"Zr 4d": {"electrons_per_atom": 3.1, "centre_eV": -2.14, "lower_mark_eV": -5.2, "upper_mark_eV": -0.3}, "Ni 3d": {"electrons_per_atom": 8.8, "centre_eV": -2.19, "lower_mark_eV": -3.0, "upper_mark_eV": -1.1}, "Au 5d": {"electrons_per_atom": 9.4, "centre_eV": -6.43, "lower_mark_eV": -7.3, "upper_mark_eV": -4.8}, "Al 3p": {"electrons_per_atom": 2.5, "centre_eV": -3.06, "lower_mark_eV": -6.9, "upper_mark_eV": -0.6}}, "states_at_the_fermi_level_per_eV_per_atom": 0.48, "mean_states_per_eV_per_atom_in_ranges_from_the_fermi_level": {"−1.5 to 0 eV": 0.77, "−0.3 to 0 eV": 0.63, "0 to 0.3 eV": 0.49, "0 to 1.5 eV": 0.61}, "shares_at_the_fermi_level_percent": {"Zr 4d": 49, "Ni 3d": 19, "Al 3p": 14, "Au 5d": 1, "the rest": 16}, "states_at_the_fermi_level_per_eV_per_atom_of_its_element": {"Zr 4d": 0.71, "Ni 3d": 0.42, "Au 5d": 0.061, "Al 3p": 0.2}}, "structure": {"cell": {"a": 6.659, "c": 3.94}, "sites": [["Zr", "3f", 0.4265, 0, 0], ["Ni", "2d", "1/3", "2/3", 0.5], ["Au", "1a", 0, 0, 0], ["Al", "3g", 0.7414, 0, 0.5]], "relaxed_in": "r²SCAN", "starting_structure": "a calculated one from the Open Quantum Materials Database"}, "ground_state": {"method": "r²SCAN", "program": "our DFT code", "energy_above_hull_meV_per_atom": 61, "magnetic_order": "none"}, "notes_on_the_results": {"notes": ["Within 1.5 eV of the Fermi level the density of states, per eV and atom and averaged over about 0.1 eV, is highest (1.25) at +0.95 eV. It stays above half of that from +0.68 to +1.13 eV. Within 1.5 eV of the Fermi level it is lowest (0.22) at +0.50 eV."]}, "run_times": {"this_property": ["Our DFT code, r²SCAN single point with density of states (9 atoms, 324 k-points, 2,448-point k-mesh for the density of states): 21 s on 16 vCPUs (AMD EPYC)."]}}